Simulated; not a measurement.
{"formula": "Au4GaSn2Sb", "space_group": "P2/m", "property": "Mössbauer parameters", "of": {"nucleus": "121Sb"}, "method": {"name": "r²SCAN", "program": "dft", "known_error": "In our tests its isomer shifts missed 16 measured ones by 0.5 mm/s on average, and its quadrupole couplings missed 83 measured ones of various elements, three of them Sb's, by 10% in the median."}, "notes": ["The parameters are for atoms at rest. Velocities are for the γ ray of 37.13 keV. The coupling is eQVzz, for the ground level's tabulated quadrupole moment Q of −543 mb (Stone, IAEA, INDC(NDS)-0833, 2021).", "The isomer shift is against InSb, from the density at the nucleus by a straight line that is fitted to the measured shifts of 16 sites. In our tests that line put InSb itself at +0.47 mm/s, and not at zero. How well it ranks similar crystals hasn't been tested.", "Spin–orbit coupling is left out, which can move the gradients at and beside Au, Sn and Sb. In our tests it moved some heavy elements' by next to nothing, and Bi's in Bi₂Se₃ by over half."], "caution": "Some of these results are doubtful; see the notes after them.", "values": {"sites": {"Sb": {"isomer_shift_mm_per_s": -1.77, "quadrupole_coupling_mm_per_s": -1.81, "Vzz_1e21_V_per_m2": 4.13, "asymmetry": 0.66, "Vzz_axis": "at 52° to its shortest bond (to Au)"}}}, "structure": {"cell": {"a": 6.731, "b": 4.148, "c": 6.843, "beta": 112.36}, "sites": [["Au", "2m", 0.241, 0, 0.7559], ["Au", "2n", 0.2303, 0.5, 0.232], ["Ga", "1a", 0, 0, 0], ["Sn", "1f", 0, 0.5, 0.5], ["Sn", "1g", 0.5, 0, 0.5], ["Sb", "1e", 0.5, 0.5, 0]], "relaxed_in": "r²SCAN", "starting_structure": "a calculated one from the Alexandria database"}, "ground_state": {"method": "r²SCAN", "program": "dft", "energy_above_hull_meV_per_atom": 66, "magnetic_order": "none"}, "notes_on_the_results": {"notes": ["At Sb, a coarser mesh of k-points changes the quadrupole coupling by 0.16 mm/s.", "By Löwdin's projections, Sb's valence shell holds 1.83 s and 3.37 p electrons, of which the p orbital along the axis of Vzz holds 1.09 electrons, and the two across it 1.14 each on average. These counts move charge from anions to cations, so they compare only between sites with like neighbours, and to about 0.03 electron. In our tests an imbalance of under 0.2 electron followed the gradient poorly. In a few test crystals an s electron was worth about −19 mm/s of shift, and a p electron +1."]}, "run_times": {"this_property": ["r²SCAN single point with electric field gradients, 2 runs (8 atoms): 26 s (1,056 k-points) and 38 s (2,200 k-points) on 16 vCPUs (AMD EPYC).", "r²SCAN single point (8 atoms, 490 k-points): 17 s on 16 vCPUs (AMD EPYC).", "Together these used 22 vCPU-minutes."]}}